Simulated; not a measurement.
{"formula": "Sr(OH)Br", "space_group": "C2/m", "property": "phonon spectrum", "method": {"name": "harmonic phonons by finite displacements in r²SCAN", "program": "The DFT code for the forces and phonopy 4.13 for the interpolation, with our own scripts for the force constants and sums", "known_error": "In our tests of r²SCAN on insulators without moments, the highest optical frequency at Γ, without any longitudinal shift, was typically 1.3% from the measured one (91 crystals) and the entropy at 298 K 1.2% (62), with nine in ten within about 6 and 4%, but one soft polar mode was 30% too low."}, "notes": ["The force constants are from frozen waves at 14 distinct wavevectors, on a superlattice that is at least 16 Å across.", "The LO–TO splitting is from Born charges and ε∞ found by perturbation theory with r²SCAN.", "The optical frequencies at Γ are without the shift of the longitudinal modes.", "The sums over the modes are given whether or not the crystal survives to each temperature, and leave out anharmonicity and thermal expansion.", "An instability between the calculated wavevectors could be missed, as could a weak one to a uniform strain.", "The Debye temperature is that of a Debye spectrum with the same mean frequency, and can lie far from the usual one, which rests on the sound waves.", "The dispersion's lines are in the reciprocal axes of the conventional cell, and run from Γ up to the wave that doubles the primitive cell. A point with * is interpolated, which is least sure for the lowest branches, and can make a real mode imaginary. At ζ = 0 the longitudinal modes have their shift for that direction.", "Wavevectors q are in the reciprocal axes of the conventional cell.", "The remaining notes are on the crystal's structure and ground state.", "The gap in r²SCAN is typically 20 to 30% too narrow, by our tests."], "values": {"has_imaginary_modes": false, "highest_frequency_cm-1": 3793, "optical_frequencies_at_gamma_cm-1": [58, 62, 81, 94, 106, 108, 117, 119, 160, 243, 279, 296, 302, 304, 318, 516, 550, 583, 612, 3788, 3791], "highest_longitudinal_frequency_at_gamma_cm-1": 3793, "frequencies_at_zone_boundary_cm-1": {"q = (0, 0, 1/2)": [24, 38, 43, 56, 76, 79, 82, 99, 108, 114, 123, 174, 245, 279, 303, 304, 318, 321, 549, 567, 583, 612, 3788, 3791], "q = (1, 0, 0)": [36, 36, 68, 69, 76, 86, 95, 97, 105, 110, 119, 162, 246, 288, 304, 304, 313, 318, 531, 542, 590, 610, 3789, 3793], "q = (1, 0, 1/2)": [44, 50, 57, 71, 75, 79, 81, 103, 104, 114, 120, 166, 244, 296, 303, 304, 311, 318, 542, 543, 590, 607, 3789, 3791], "q = (1/2, 1/2, 0)": [51, 61, 71, 78, 90, 95, 97, 104, 112, 112, 155, 156, 250, 250, 280, 281, 348, 350, 500, 567, 608, 642, 3788, 3790], "q = (1/2, 1/2, 1/2)": [55, 56, 60, 71, 86, 88, 95, 105, 110, 112, 164, 167, 250, 250, 281, 281, 346, 347, 503, 571, 606, 632, 3788, 3790]}, "dispersion_cm-1": {"(ζ, 0, 0)": {"ζ = 0": [0, 0, 0, 58, 62, 81, 94, 108, 109, 119, 145, 160, 243, 290, 302, 304, 318, 320, 523, 550, 583, 612, 3788, 3793], "ζ = 1/4*": [13, 13, 28, 61, 63, 80, 93, 107, 108, 119, 143, 160, 243, 289, 302, 304, 318, 319, 524, 549, 584, 611, 3788, 3793], "ζ = 1/2": [24, 24, 55, 64, 68, 77, 90, 104, 106, 117, 136, 161, 244, 289, 303, 304, 317, 318, 527, 546, 587, 610, 3788, 3793], "ζ = 3/4*": [32, 33, 66, 73, 74, 78, 89, 99, 105, 115, 125, 162, 246, 288, 304, 304, 314, 318, 530, 543, 589, 610, 3788, 3793], "ζ = 1": [36, 36, 68, 69, 76, 86, 95, 97, 105, 110, 119, 162, 246, 288, 304, 304, 313, 318, 531, 542, 590, 610, 3789, 3793]}, "(0, ζ, 0)": {"ζ = 0": [0, 0, 0, 58, 62, 94, 106, 106, 108, 117, 119, 160, 243, 279, 296, 302, 318, 349, 516, 550, 612, 643, 3788, 3791], "ζ = 1/4*": [30, 36, 60, 68, 75, 89, 106, 108, 111, 119, 137, 154, 243, 269, 277, 295, 340, 351, 503, 560, 609, 646, 3788, 3790], "ζ = 1/2": [53, 59, 70, 78, 86, 95, 97, 105, 111, 113, 155, 156, 250, 250, 280, 281, 347, 351, 499, 568, 607, 642, 3788, 3789], "ζ = 3/4*": [49, 60, 69, 77, 87, 92, 93, 97, 104, 114, 136, 155, 244, 268, 285, 290, 337, 342, 511, 559, 608, 616, 3788, 3791], "ζ = 1": [36, 36, 68, 69, 76, 86, 95, 97, 105, 110, 119, 162, 246, 288, 304, 304, 313, 318, 531, 542, 590, 610, 3789, 3793]}, "(0, 0, ζ)": {"ζ = 0": [0, 0, 0, 58, 62, 81, 94, 108, 116, 119, 133, 160, 243, 280, 302, 304, 318, 327, 550, 564, 583, 612, 3788, 3791], "ζ = 1/8*": [9, 11, 20, 57, 61, 81, 94, 108, 116, 119, 127, 163, 243, 280, 302, 304, 318, 326, 550, 565, 583, 612, 3788, 3791], "ζ = 1/4*": [16, 21, 39, 55, 59, 81, 94, 108, 113, 115, 122, 169, 244, 279, 302, 304, 318, 324, 550, 566, 583, 612, 3788, 3791], "ζ = 3/8*": [22, 31, 47, 57, 61, 82, 91, 102, 108, 114, 123, 173, 244, 279, 303, 304, 318, 322, 549, 566, 583, 612, 3788, 3791], "ζ = 1/2": [24, 38, 43, 56, 76, 79, 82, 99, 108, 114, 123, 174, 245, 279, 303, 304, 318, 321, 549, 567, 583, 612, 3788, 3791]}}, "density_of_states": {"bin_width_cm-1": 200, "percent_of_modes": [50, 25, 9, 7, 0, 0, 0, 0, 0, 0, 0, 0, 0, 0, 0, 0, 0, 0, 8]}, "mean_frequency_cm-1": 532, "mean_frequency_by_element_cm-1": {"Sr": 122, "O": 353, "H": 1565, "Br": 85}, "debye_temperature_of_the_mean_frequency_K": 1020, "widest_gap_cm-1": 3142, "branch_groups": [{"branches": 12, "range_cm-1": [0, 174], "kinetic_energy_percent": {"Br": 50, "Sr": 44}}, {"branches": 6, "range_cm-1": [243, 351], "kinetic_energy_percent": {"O": 84, "Sr": 11}}, {"branches": 2, "range_cm-1": [498, 573], "kinetic_energy_percent": {"H": 92}}, {"branches": 2, "range_cm-1": [583, 646], "kinetic_energy_percent": {"H": 94}}, {"branches": 2, "range_cm-1": [3788, 3793], "kinetic_energy_percent": {"H": 94}}], "zero_point_energy_meV_per_atom": 98.8, "vibrational_free_energy_meV_per_atom": {"50 K": 98, "100 K": 94, "200 K": 76, "298 K": 50, "600 K": -67, "1000 K": -275}, "vibrational_entropy_J_per_K_mol_atoms": {"50 K": 4.6, "100 K": 11.4, "200 K": 21.9, "298 K": 29.3, "600 K": 44.0, "1000 K": 55.5}, "isochoric_heat_capacity_J_per_K_mol_atoms": {"50 K": 7.4, "100 K": 12.4, "200 K": 17.5, "298 K": 19.8, "600 K": 22.0, "1000 K": 22.8}, "isochoric_specific_heat_at_298_K_J_per_g_K": 0.429, "mean_on_site_force_constant_N_per_m": {"Sr": 106, "O": 344, "H": 280, "Br": 39}, "rms_displacement_along_one_axis_at_298_K_Å": {"Sr": 0.128, "O": 0.132, "H": 0.217, "Br": 0.142}, "rms_displacement_along_one_axis_at_0_K_Å": {"Sr": 0.047, "O": 0.067, "H": 0.159, "Br": 0.053}, "rms_displacement_by_axis_at_298_K_Å": {"Sr": {"a": 0.146, "b": 0.116, "c": 0.124}, "O": {"a": 0.132, "b": 0.124, "c": 0.143}, "H": {"a": 0.147, "b": 0.244, "c": 0.244}, "Br": {"a": 0.129, "b": 0.154, "c": 0.143}}}, "structure": {"cell": {"a": 11.072, "b": 4.3, "c": 7.292, "beta": 106.85}, "sites": [["Sr", "4i", 0.1999, 0, 0.2733], ["O", "4i", 0.3503, 0, 0.5986], ["H", "4i", 0.4402, 0, 0.618], ["Br", "4i", 0.1072, 0, 0.8191]], "relaxed_in": "r²SCAN", "starting_structure": "a calculated one from the Materials Project"}, "ground_state": {"method": "r²SCAN", "program": "dft", "energy_above_hull_meV_per_atom": 0, "magnetic_order": "none"}, "notes_on_the_results": {"notes": ["The zone's boundary is listed only where a wave doubles the cell. The softest mode there has 53% of its kinetic energy on Sr and 37% on Br, and moves the atoms mostly along b."]}, "run_times": {"this_property": ["r²SCAN single point, 65 runs: from 9 s (8 atoms, 96 k-points) to 25 s (16 atoms, 48 k-points) on 4 vCPUs (AMD EPYC), summing to 21 min.", "r²SCAN single point, 76 runs (32 atoms, 24 k-points): 10 to 15 s each on 16 vCPUs (AMD EPYC), summing to 16 min.", "r²SCAN DFPT permittivity and Born charges with their ground state (8 atoms, 72 k-points, further k-points of its own for the field's response): 8 s on 16 vCPUs (AMD EPYC).", "phonopy, phonon spectrum and thermal properties from given force constants (8 atoms): 3 s on 4 vCPUs (AMD EPYC).", "phonopy, phonon density of states from given force constants (8 atoms): 2 s on 4 vCPUs (AMD EPYC).", "phonopy, phonon dispersion from given force constants (8 atoms): 2 s on 4 vCPUs (AMD EPYC).", "Together these used 5.7 vCPU-hours."]}}